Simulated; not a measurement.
{"formula": "BaNiScSe3", "space_group": "P-1", "property": "Bader charges", "method": {"name": "r²SCAN+rVV10, with Bader's analysis of the density", "program": "our DFT code", "known_error": "In our tests on over 100 crystals, our DFT code's and VASP's mean charges of an element differed by 0.01 e in the median, and by about 0.3 e at most, in perchlorates, where our DFT code's match a calculation with all the electrons."}, "notes": ["Sites are numbered by element in the order of the structure's list, and are given only where an element's atoms differ by 0.05 e or more.", "A Bader charge is not an oxidation state: in a salt it's usually smaller, and in an alloy it also counts how the atoms share the space.", "Our own script averages the atoms' charges, and gives any maximum of the density on a bond between two like atoms of a non-metal or metalloid to those atoms.", "The remaining notes are on the crystal's structure and ground state.", "r²SCAN's large moments can open a gap in a chalcogenide or pnictide of Fe, Co or Ni that is really a metal, as FeSe is, though a real gap may also be over twice as wide.", "r²SCAN+rVV10 can choose the wrong magnetic order, or give one to a crystal that really has none."], "values": {"mean_charges_e": {"Ba": 1.42, "Ni": 0.31, "Sc": 1.79, "Se": -1.17}, "charges_of_unlike_sites_e": {"Se1": -1.3, "Se2": -1.23, "Se3": -0.99}, "mean_basin_volumes_Å3": {"Ba": 26.6, "Ni": 13.4, "Sc": 10.8, "Se": 32.1}}, "structure": {"cell": {"a": 3.994, "b": 8.522, "c": 9.06, "alpha": 72.55, "beta": 89.6, "gamma": 89.71}, "sites": [["Ba", "2i", 0.2423, 0.2956, 0.2477], ["Ni", "2i", 0.2128, 0.4258, 0.5802], ["Sc", "2i", 0.2446, 0.8224, 0.1549], ["Se", "2i", 0.2533, 0.9594, 0.8413], ["Se", "2i", 0.2548, 0.3873, 0.8617], ["Se", "2i", 0.2689, 0.7233, 0.4626]], "relaxed_in": "r²SCAN+rVV10", "starting_structure": "a calculated one from the Alexandria database"}, "ground_state": {"method": "r²SCAN+rVV10", "program": "our DFT code", "energy_above_hull_meV_per_atom": 37, "magnetic_order": "antiferromagnetic"}, "notes_on_the_results": {"notes": ["The remaining notes are on the crystal's structure and ground state.", "The crystal's relaxation began in space group P2_1/m with 12 atoms in the primitive cell, and didn't keep that symmetry."]}, "run_times": {"this_property": ["Our DFT code, r²SCAN+rVV10 single point with Bader charges (24 atoms, 72 k-points, spin-polarised): 1.8 min on 16 vCPUs (AMD EPYC)."]}}